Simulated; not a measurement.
{"formula": "NaSr2ReO6", "space_group": "P2_1/c", "property": "orbital make-up of the electronic states", "method": {"name": "r²SCAN, with Löwdin's projections of the states", "program": "our DFT code", "known_error": "In our tests on 61 crystals, our DFT code and VASP agreed within 0.05 eV on a centre and 1 point on a share nine times in ten, but another choice of orbitals often changes a share by 10 to 60% of itself, and typically moves a centre by 0.1 eV, or by 0.3 for an early metal's d and 0.7 for a metal's p."}, "notes": ["Our DFT code projects the states on free atoms' orbitals, made orthogonal by Löwdin's method, and our own script averages over energy, so counts and shares are approximate.", "A shell's centre is the mean energy of the middle 80% of its filled states, over all its element's atoms, and its marks are the means around their 10% and 90% points. Its count includes its share of the bonds, so a formally empty shell has one too.", "What a shell has below the lowest energy that is counted, as in the 2s bands of N, O and F, is left out, so its count can be short.", "Energies are from the valence-band top, and states are counted down to −12 eV. A shell may have gaps between its marks, so its centre is a mean and needn't be a level. Weight in a distant band can pull a mark far out, and the centre too.", "The shares of the highest filled and the lowest empty state are means over any states that are degenerate with them. Those within 0.3 eV can differ, since a flatter band nearby can outweigh that state.", "The rest of the states lies in shells that aren't named, such as most elements' outer s, or in no orbital, as between the atoms. Most metals' empty p shells aren't projected on, so their neighbours' counts and shares take in part of that weight.", "The empty d shell of Sr is projected on for the shares, and not for the counts.", "The d shell of Sr is wide enough to take in part of the neighbours' states, so its weight in the filled states can be too high.", "These states are calculated without spin–orbit coupling, which would split Re 5d.", "The remaining notes are on the crystal's structure and ground state.", "The gap in r²SCAN is typically 20 to 30% too narrow, by our tests."], "caution": "The crystal's structure or ground state is in some doubt; see the notes after the results.", "values": {"filled_shells": {"Re 5d": {"electrons_per_atom": 3.8, "centre_eV": -4.57, "lower_mark_eV": -4.9, "upper_mark_eV": -4.3}, "O 2p": {"electrons_per_atom": 5.0, "centre_eV": -1.79, "lower_mark_eV": -4.6, "upper_mark_eV": -0.2}}, "shares_within_0.3_eV_of_the_valence_band_top_percent": {"O 2p": 96, "Sr 4d": 2, "the rest": 1}, "shares_within_0.3_eV_of_the_conduction_band_bottom_percent": {"Re 5d": 55, "O 2p": 33, "Sr 4d": 7, "the rest": 5}, "shares_of_the_highest_filled_state_percent": {"O 2p": 97, "Sr 4d": 1, "the rest": 2}, "shares_of_the_lowest_empty_state_percent": {"Re 5d": 57, "O 2p": 29, "Sr 4d": 8, "the rest": 6}}, "structure": {"cell": {"a": 5.687, "b": 5.869, "c": 9.858, "beta": 125.03}, "sites": [["Na", "2a", 0, 0, 0], ["Sr", "4e", 0.237, 0.0515, 0.7478], ["Re", "2d", 0.5, 0, 0.5], ["O", "4e", 0.1938, 0.1793, 0.4618], ["O", "4e", 0.2777, 0.7357, 0.4523], ["O", "4e", 0.3582, 0.0277, 0.276]], "relaxed_in": "r²SCAN", "starting_structure": "a calculated one from the Alexandria database"}, "ground_state": {"method": "r²SCAN", "program": "our DFT code", "energy_above_hull_meV_per_atom": 0, "magnetic_order": "none"}, "notes_on_the_results": {"notes": ["The remaining notes are on the crystal's structure and ground state.", "Learned potentials relaxed some other structures of this formula and put them higher, and DFT didn't calculate them, so one may still be lower."]}, "run_times": {"this_property": ["Our DFT code, r²SCAN single point with density of states, 2 runs (20 atoms, 75 k-points, 700-point k-mesh for the density of states): 53 to 63 s each on 16 vCPUs (Intel Xeon).", "Of these, the runs added for the analysis of the shells (methods run: r²SCAN) used 17 vCPU-minutes.", "Of these, the runs added for the analysis of the band edges (methods run: r²SCAN) used 14 vCPU-minutes.", "A calculation may also rest on runs that weren't added for it."]}}